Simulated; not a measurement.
{"material": "Hf₃Rh₅ on Si(001)", "family": "metallic compounds on silicon and germanium", "design": {"semiconductor": "Si", "face": "(001)", "contact": "Hf3Rh5"}, "name": "Hf₃Rh₅ on Si(001)", "semiconductor": "Si", "semiconductor_face": "(001)", "contact": "Hf3Rh5", "contact_structure": "relaxed from COD 1523697", "contact_space_group": "Pbam", "spin": "none, so any magnetic order is left out", "terminating_element": null, "segregated_element": null, "method": "Periodic cells of alternating semiconductor and contact, each with two interfaces and its own orientation of the contact, which takes the strain. The learned potential PET-MAD chose each cell's endings and arrangement. Our DFT code then relaxed all but the semiconductor's middle in r²SCAN (PAW, 480 eV). A barrier joins r²SCAN's Fermi level to the bulk's HSE06 band edges through the electrostatic potential in that middle, with spin–orbit coupling in the valence edge. It and the interface energy are means of the cell's two interfaces. The interface energy is against the bulk semiconductor and the strained contact, whose strain energy is the learned potential's, at the chemical potentials given, which are in the middle of any range that is left free, and against the pure element for any added atoms. That with no reservoir has each cell at the potentials that favour it least, of those that the two crystals allow. A relaxation has settled once its forces are under 0.12 eV/Å and the next step promises under 0.03 eV, or once they are under 0.35 eV/Å and two steps have gained under 0.03 eV.", "check_against_measurements": {"summary": "This method failed its comparison with measurements on such contacts. Against published barriers of 12 compound contacts on Si and Ge, half of them sputtered nitrides and most with one reading, it was 0.30 eV off (root mean square). The difference between two contacts was 0.36 eV off, which is worse than the 0.26 eV of predicting none, and had the right sign in only 7 of 18 pairs that differ by 0.2 eV or more. Three of the nitrides, including the worst miss, had an amorphous layer at the interface, which the calculation lacks, but it fails without them too. SiGe and interface energies are unchecked. So these values are this method's, and aren't known to be a real contact's.", "properties": {}}, "notes": ["every interface is clean and at 0 K; the search lets the outer 3 to 4 Å of each crystal mix, which for a reactive metal can take up most or all of the contact, as that may be only 11 Å thick", "the search is short and can miss the lowest arrangement, and the barriers have no image lowering or band bending", "the k-mesh is shifted to leave out the zone's centre, so states at a band's very edge aren't sampled; a negative barrier means that the Fermi level lies in the band, and its size is rough", "VASP supplied the band edges' small steps from the k-mesh to the true extrema, and the spin–orbit shift"], "caution": "Some of these results are doubtful; see the notes after them.", "electron_barrier_eV": 0.57, "hole_barrier_eV": 0.55, "hse06_band_gap_eV": 1.12, "interface_energy_J_per_m2": 0.31, "interface_energy_with_no_reservoir_J_per_m2": 0.72, "values_are": "means over the cells", "cells_without_a_result": 0, "barrier_standard_error_eV": 0.1, "barrier_standard_error_is": "from the 0.14 eV by which such a contact's cells usually scatter", "chemical_potentials_against_the_elements_eV": {"Si": 0.0, "Hf": -1.26, "Rh": -0.76}, "cells": [{"contact_face": "(010)", "contact_strains_percent": [2.0, -2.5], "area_angstrom2": 118.4, "formula": "Hf60Rh108Si144", "electron_barrier_eV": 0.56, "hole_barrier_eV": 0.56, "interface_energy_J_per_m2": 0.26, "k_mesh": [6, 2, 1], "largest_force_eV_per_angstrom": 0.086, "relaxation_settled": true, "thickest_mixed_layer_angstrom": 2.2, "contact_atoms": 168, "contact_atoms_over_3.6_angstrom_from_the_semiconductors": 117, "structure_from_the_learned_potential": {"lattice_angstrom": [[3.846, 3.846, 0.0], [-15.386, 15.386, 0.0], [-3.13, 7.132, 46.202]], "species": ["Rh", "Rh", "Rh", "Rh", "Rh", "Hf", "Hf", "Hf", "Hf", "Hf", "Rh", "Rh", "Rh", "Rh", "Rh", "Rh", "Rh", "Rh", "Rh", "Rh", "Hf", "Hf", "Hf", "Hf", "Hf", "Si", "Si", "Si", "Si", "Si", "Rh", "Rh", "Si", "Si", "Rh", "Si", "Rh", "Rh", "Si", "Si", "Si", "Si", "Rh", "Si", "Si", "Si", "Si", "Si", "Si", "Si", "Si", "Si", "Si", "Si", "Si", "Si", "Si", "Si", "Si", "Si", "Si", "Si", "Si", "Si", "Si", "Si", "Si", "Si", "Si", "Si", "Si", "Si", "Si", "Si", "Si", "Si", "Si", "Si", "Si", "Si", "Si", "Si", "Si", "Si", "Si", "Si", "Si", "Si", "Si", "Si", "Si", "Si", "Si", "Si", "Si", "Si", "Si", "Si", "Si", "Si", "Si", "Si", "Si", "Si", "Si", "Si", "Si", "Si", "Si", "Si", "Si", "Si", "Si", "Si", "Si", "Si", "Si", "Si", "Si", "Si", "Si", "Si", "Si", "Si", "Si", "Si", "Si", "Si", "Si", "Si", "Si", "Si", "Si", "Si", "Si", "Si", "Si", "Si", "Si", "Si", "Si", "Si", "Si", "Si", "Si", "Si", "Si", "Si", "Si", "Si", "Si", "Si", "Si", "Si", "Si", "Si", "Si", "Si", "Si", "Si", "Si", "Si", "Si", "Si", "Si", "Si", "Si", "Rh", "Si", "Rh", "Si", "Si", "Si", "Rh", "Rh", "Rh", "Rh", "Rh", "Si", "Si", "Si", "Si", "Hf", "Rh", "Hf", "Hf", "Rh", "Rh", "Hf", "Rh", "Rh", "Hf", "Rh", "Rh", "Rh", "Rh", "Rh", "Hf", "Hf", "Hf", "Hf", "Hf", "Rh", "Rh", "Rh", "Rh", "Rh", "Rh", "Rh", "Rh", "Rh", "Rh", "Hf", "Hf", "Hf", "Hf", "Hf", "Rh", "Rh", "Rh", "Rh", "Rh", "Hf", "Hf", "Hf", "Hf", "Hf", "Rh", "Rh", "Rh", "Rh", "Rh", "Rh", "Rh", "Rh", "Rh", "Rh", "Hf", "Hf", "Hf", "Hf", "Hf", "Rh", "Rh", "Rh", "Rh", "Rh", "Rh", "Rh", "Rh", "Rh", "Rh", "Hf", "Hf", "Hf", "Hf", "Hf", "Rh", "Rh", "Rh", "Rh", "Rh", "Hf", "Hf", "Hf", "Hf", "Hf", "Rh", "Rh", "Rh", "Rh", "Rh", "Rh", "Rh", "Rh", "Rh", "Rh", "Hf", "Hf", "Hf", "Hf", "Hf", "Rh", "Rh", "Rh", "Rh", "Rh", "Rh", "Rh", "Rh", "Rh", "Rh", "Hf", "Hf", "Hf", "Hf", "Hf", "Rh", "Rh", "Rh", "Rh", "Rh", "Hf", "Hf", "Hf", "Hf", "Hf", "Rh", "Rh", "Rh", "Rh", "Rh"], "cartesian_positions_angstrom": [[1.789, 3.629, -16.783], [-10.523, 15.974, -16.659], [-4.273, 9.8, -16.614], [-1.167, 6.72, -16.703], [-7.411, 12.923, -16.573], [-3.067, 4.879, -16.414], [0.023, 1.714, -16.317], [-6.042, 7.837, -16.208], [-12.409, 14.148, -16.249], [-9.206, 11.018, -16.118], [-2.468, 2.347, -15.585], [-8.501, 8.542, -15.326], [-7.936, 15.511, -15.324], [-0.583, 4.342, -15.286], [-5.44, 5.199, -15.009], [-11.179, 18.465, -15.086], [-9.86, 13.599, -15.2], [-3.559, 7.314, -15.294], [-13.006, 16.586, -15.174], [-6.556, 10.678, -14.976], [-4.13, 9.651, -13.973], [1.73, 3.912, -14.087], [-10.159, 15.885, -13.966], [-0.477, 6.668, -13.842], [-7.636, 13.218, -13.792], [-6.876, 8.843, -13.698], [-1.072, 2.674, -13.703], [-3.517, 5.788, -13.616], [-10.229, 11.965, -13.563], [-13.362, 14.916, -13.518], [-8.743, 10.308, -13.279], [-5.477, 7.183, -13.04], [-5.537, 11.786, -12.932], [-12.274, 17.193, -12.966], [-11.695, 13.525, -12.742], [-1.928, 8.655, -12.581], [-1.792, 4.57, -12.566], [0.72, 1.42, -12.736], [-8.57, 15.358, -11.64], [0.312, 3.704, -11.669], [-7.389, 7.536, -11.544], [-7.556, 11.456, -11.6], [1.816, 5.546, -11.55], [-3.771, 4.134, -11.412], [3.369, 3.687, -11.519], [-11.047, 15.462, -11.437], [-3.875, 7.828, -11.434], [-0.559, 5.808, -10.812], [-7.653, 9.548, -10.258], [-7.802, 13.469, -10.38], [-11.605, 13.389, -10.3], [0.223, 1.92, -10.235], [-3.842, 5.953, -9.987], [-3.885, 9.648, -10.007], [-11.538, 17.31, -10.042], [-1.858, 1.889, -9.048], [-9.671, 9.643, -8.996], [-9.664, 13.407, -8.934], [-1.841, 5.796, -8.819], [-5.835, 9.644, -8.753], [-13.42, 13.515, -8.808], [-1.945, 9.667, -8.708], [-13.41, 17.234, -8.714], [-1.888, 3.792, -7.591], [-9.619, 15.356, -7.544], [1.919, 3.886, -7.55], [-5.826, 11.615, -7.506], [-9.636, 11.516, -7.536], [-1.863, 7.697, -7.438], [-5.789, 7.736, -7.388], [-13.452, 15.352, -7.371], [-3.898, 11.557, -6.11], [-7.729, 11.547, -6.131], [-3.776, 3.844, -6.129], [-3.82, 7.692, -6.102], [-0.036, 0.003, -6.112], [0.005, 3.841, -6.159], [-7.703, 15.373, -6.15], [-11.497, 15.382, -6.103], [-7.693, 9.616, -4.76], [-7.693, 13.462, -4.76], [-3.846, 5.77, -4.76], [-3.846, 9.616, -4.76], [0.0, 1.923, -4.76], [0.0, 5.77, -4.76], [-11.539, 13.462, -4.76], [-11.539, 17.309, -4.76], [-1.923, 9.616, -3.4], [-5.77, 9.616, -3.4], [-1.923, 1.923, -3.4], [-1.923, 5.77, -3.4], [-13.462, 13.462, -3.4], [1.923, 1.923, -3.4], [-9.616, 9.616, -3.4], [-9.616, 13.462, -3.4], [-5.77, 7.693, -2.04], [-5.77, 11.539, -2.04], [-1.923, 3.846, -2.04], [-1.923, 7.693, -2.04], [-13.462, 15.386, -2.04], [1.923, 3.846, -2.04], [-9.616, 11.539, -2.04], [-9.616, 15.386, -2.04], [-3.846, 3.846, -0.68], [-3.846, 7.693, -0.68], [0.0, 0.0, -0.68], [0.0, 3.846, -0.68], [-7.693, 15.386, -0.68], [-11.539, 15.386, -0.68], [-7.693, 7.693, -0.68], [-7.693, 11.539, -0.68], [-3.846, 5.77, 0.68], [-3.846, 9.616, 0.68], [0.0, 1.923, 0.68], [0.0, 5.77, 0.68], [-11.539, 13.462, 0.68], [-11.539, 17.309, 0.68], [-7.693, 9.616, 0.68], [-7.693, 13.462, 0.68], [-1.923, 1.923, 2.04], [-1.923, 5.77, 2.04], [-13.462, 13.462, 2.04], [1.923, 1.923, 2.04], [-9.616, 9.616, 2.04], [-9.616, 13.462, 2.04], [-1.923, 9.616, 2.04], [-5.77, 9.616, 2.04], [-1.923, 3.846, 3.4], [-1.923, 7.693, 3.4], [-13.462, 15.386, 3.4], [1.923, 3.846, 3.4], [-9.616, 11.539, 3.4], [-9.616, 15.386, 3.4], [-5.77, 7.693, 3.4], [-5.77, 11.539, 3.4], [0.0, 0.0, 4.76], [0.0, 3.846, 4.76], [-7.693, 15.386, 4.76], [-11.539, 15.386, 4.76], [-7.693, 7.693, 4.76], [-7.693, 11.539, 4.76], [-3.846, 3.846, 4.76], [-3.846, 7.693, 4.76], [-0.055, 1.932, 6.088], [-0.05, 5.743, 6.194], [-11.513, 13.447, 6.141], [-11.582, 17.321, 6.08], [-7.666, 9.651, 6.148], [-7.668, 13.458, 6.125], [-3.886, 5.795, 6.112], [-3.819, 9.553, 6.155], [-13.508, 13.577, 7.399], [1.863, 1.949, 7.4], [-9.59, 9.733, 7.472], [-5.723, 9.781, 7.495], [1.93, 5.667, 7.524], [-1.917, 9.52, 7.545], [-9.553, 13.405, 7.534], [-2.064, 5.764, 7.574], [-9.533, 15.453, 8.567], [-13.48, 15.472, 8.78], [-2.296, 3.744, 8.809], [-5.302, 11.712, 8.834], [1.97, 3.72, 8.92], [-6.713, 7.06, 9.163], [-11.279, 11.537, 9.513], [-2.026, 7.271, 9.416], [-4.486, 5.344, 9.57], [-8.713, 12.356, 9.595], [-9.4, 10.11, 9.791], [-5.695, 9.258, 9.827], [-11.52, 15.879, 9.944], [-0.079, 4.247, 9.9], [0.062, 6.587, 10.495], [-6.827, 11.346, 10.611], [-3.346, 9.002, 10.728], [-12.559, 17.856, 10.926], [-9.479, 14.882, 10.975], [-14.282, 16.157, 10.943], [-4.925, 7.172, 11.044], [-11.164, 13.214, 11.136], [-2.014, 4.096, 11.222], [-4.232, 11.5, 11.543], [-2.623, 6.371, 11.583], [1.984, 4.889, 11.749], [-7.126, 13.911, 11.931], [0.077, 2.85, 11.955], [-9.164, 12.109, 12.008], [-10.188, 17.231, 12.092], [-12.127, 15.231, 12.17], [-5.887, 9.254, 12.189], [-0.838, 8.412, 12.271], [-6.08, 6.604, 13.083], [-15.066, 15.575, 13.154], [-11.859, 12.326, 13.243], [-8.751, 9.48, 13.236], [-2.607, 3.106, 13.264], [-3.834, 8.224, 13.546], [-0.804, 5.173, 13.537], [-6.91, 11.286, 13.628], [-13.163, 17.432, 13.626], [-9.965, 14.244, 13.702], [-7.514, 13.704, 14.662], [-10.721, 16.715, 14.581], [1.631, 4.47, 14.509], [-1.385, 7.523, 14.693], [-4.527, 10.687, 14.569], [-9.485, 11.802, 14.88], [-12.641, 14.777, 14.93], [-0.291, 2.546, 14.84], [-3.332, 5.666, 14.6], [-6.414, 8.715, 14.863], [-8.873, 9.33, 15.882], [-11.941, 12.378, 15.923], [-15.063, 15.479, 15.863], [-2.733, 3.179, 15.888], [-5.773, 6.242, 15.782], [-6.882, 11.348, 16.325], [-9.938, 14.402, 16.353], [-13.041, 17.481, 16.299], [-0.714, 5.144, 16.234], [-3.772, 8.256, 16.23], [-9.095, 12.178, 17.506], [-12.166, 15.283, 17.479], [0.134, 2.95, 17.456], [-2.939, 6.029, 17.371], [-5.984, 9.115, 17.441], [-7.176, 14.098, 17.515], [-10.241, 17.209, 17.433], [2.05, 4.876, 17.42], [-1.023, 7.942, 17.456], [-4.057, 11.03, 17.395], [-8.202, 9.958, 18.623], [-11.313, 13.066, 18.649], [-14.394, 16.128, 18.624], [-2.087, 3.829, 18.59], [-5.13, 6.881, 18.561], [-6.197, 11.97, 19.042], [-9.311, 15.079, 19.073], [-12.382, 18.138, 19.051], [-0.066, 5.811, 19.025], [-3.138, 8.906, 19.002], [-8.654, 12.637, 20.095], [-11.769, 15.695, 20.103], [0.55, 3.364, 20.083], [-2.513, 6.45, 20.008], [-5.58, 9.528, 20.061], [-10.583, 10.717, 20.288], [-13.692, 13.766, 20.286], [-1.374, 1.437, 20.256], [-4.427, 4.524, 20.238], [-7.505, 7.61, 20.238], [-8.142, 10.075, 21.29], [-11.231, 13.162, 21.323], [-14.303, 16.219, 21.31], [-1.976, 3.89, 21.275], [-5.05, 6.97, 21.25], [-6.305, 11.912, 21.721], [-9.4, 15.004, 21.756], [-12.458, 18.055, 21.748], [-0.133, 5.721, 21.711], [-3.218, 8.814, 21.687], [-7.176, 14.139, 22.882], [-10.251, 17.21, 22.93], [2.077, 4.884, 22.901], [-1.0, 7.937, 22.841], [-4.075, 11.037, 22.847], [-9.1, 12.221, 22.913], [-12.18, 15.287, 22.909], [0.154, 2.962, 22.904], [-2.925, 6.018, 22.849], [-5.996, 9.121, 22.85], [-8.799, 9.412, 24.009], [-11.88, 12.506, 24.082], [-14.948, 15.575, 24.096], [-2.638, 3.254, 24.039], [-5.703, 6.309, 23.99], [-6.97, 11.255, 24.432], [-10.053, 14.356, 24.513], [-13.102, 17.411, 24.52], [-0.796, 5.084, 24.471], [-3.861, 8.139, 24.416], [-7.616, 13.696, 25.47], [-10.642, 16.825, 25.602], [1.652, 4.473, 25.533], [-1.416, 7.536, 25.465], [-4.538, 10.577, 25.442], [-9.546, 11.784, 25.75], [-12.572, 14.902, 25.718], [-0.266, 2.537, 25.705], [-3.334, 5.61, 25.69], [-6.468, 8.641, 25.572], [-8.884, 9.33, 26.676], [-11.99, 12.454, 26.767], [-15.033, 15.476, 26.8], [-2.72, 3.161, 26.725], [-5.795, 6.218, 26.664], [-6.906, 11.385, 27.123], [-9.943, 14.431, 27.226], [-13.018, 17.504, 27.236], [-0.73, 5.195, 27.185], [-3.748, 8.213, 27.114], [-9.073, 12.207, 28.357], [-12.171, 15.29, 28.333], [0.128, 2.976, 28.29], [-2.942, 6.045, 28.335], [-6.001, 9.116, 28.057], [-7.135, 14.164, 28.209], [-10.243, 17.197, 28.514], [2.034, 4.899, 28.358], [-0.995, 7.971, 28.245], [-4.09, 11.024, 28.241]]}, "structure_relaxed_in_r2scan": {"lattice_angstrom": [[3.846, 3.846, 0.0], [-15.386, 15.386, 0.0], [-3.206, 7.057, 46.191]], "species": ["Rh", "Rh", "Rh", "Rh", "Rh", "Hf", "Hf", "Hf", "Hf", "Hf", "Rh", "Rh", "Rh", "Rh", "Rh", "Rh", "Rh", "Rh", "Rh", "Rh", "Hf", "Hf", "Hf", "Hf", "Hf", "Si", "Si", "Si", "Si", "Si", "Rh", "Rh", "Si", "Si", "Rh", "Si", "Rh", "Rh", "Si", "Si", "Si", "Si", "Rh", "Si", "Si", "Si", "Si", "Si", "Si", "Si", "Si", "Si", "Si", "Si", "Si", "Si", "Si", "Si", "Si", "Si", "Si", "Si", "Si", "Si", "Si", "Si", "Si", "Si", "Si", "Si", "Si", "Si", "Si", "Si", "Si", "Si", "Si", "Si", "Si", "Si", "Si", "Si", "Si", "Si", "Si", "Si", "Si", "Si", "Si", "Si", "Si", "Si", "Si", "Si", "Si", "Si", "Si", "Si", "Si", "Si", "Si", "Si", "Si", "Si", "Si", "Si", "Si", "Si", "Si", "Si", "Si", "Si", "Si", "Si", "Si", "Si", "Si", "Si", "Si", "Si", "Si", "Si", "Si", "Si", "Si", "Si", "Si", "Si", "Si", "Si", "Si", "Si", "Si", "Si", "Si", "Si", "Si", "Si", "Si", "Si", "Si", "Si", "Si", "Si", "Si", "Si", "Si", "Si", "Si", "Si", "Si", "Si", "Si", "Si", "Si", "Si", "Si", "Si", "Si", "Si", "Si", "Si", "Si", "Si", "Si", "Si", "Si", "Rh", "Si", "Rh", "Si", "Si", "Si", "Rh", "Rh", "Rh", "Rh", "Rh", "Si", "Si", "Si", "Si", "Hf", "Rh", "Hf", "Hf", "Rh", "Rh", "Hf", "Rh", "Rh", "Hf", "Rh", "Rh", "Rh", "Rh", "Rh", "Hf", "Hf", "Hf", "Hf", "Hf", "Rh", "Rh", "Rh", "Rh", "Rh", "Rh", "Rh", "Rh", "Rh", "Rh", "Hf", "Hf", "Hf", "Hf", "Hf", "Rh", "Rh", "Rh", "Rh", "Rh", "Hf", "Hf", "Hf", "Hf", "Hf", "Rh", "Rh", "Rh", "Rh", "Rh", "Rh", "Rh", "Rh", "Rh", "Rh", "Hf", "Hf", "Hf", "Hf", "Hf", "Rh", "Rh", "Rh", "Rh", "Rh", "Rh", "Rh", "Rh", "Rh", "Rh", "Hf", "Hf", "Hf", "Hf", "Hf", "Rh", "Rh", "Rh", "Rh", "Rh", "Hf", "Hf", "Hf", "Hf", "Hf", "Rh", "Rh", "Rh", "Rh", "Rh", "Rh", "Rh", "Rh", "Rh", "Rh", "Hf", "Hf", "Hf", "Hf", "Hf", "Rh", "Rh", "Rh", "Rh", "Rh", "Rh", "Rh", "Rh", "Rh", "Rh", "Hf", "Hf", "Hf", "Hf", "Hf", "Rh", "Rh", "Rh", "Rh", "Rh", "Hf", "Hf", "Hf", "Hf", "Hf", "Rh", "Rh", "Rh", "Rh", "Rh"], "cartesian_positions_angstrom": [[1.841, 3.676, -16.779], [-10.474, 16.006, -16.66], [-4.253, 9.856, -16.615], [-1.115, 6.725, -16.682], [-7.339, 12.956, -16.59], [-3.012, 4.888, -16.415], [0.061, 1.775, -16.333], [-6.026, 7.879, -16.244], [-12.343, 14.174, -16.247], [-9.173, 11.069, -16.188], [-2.417, 2.361, -15.504], [-8.554, 8.582, -15.319], [-7.882, 15.52, -15.276], [-0.522, 4.352, -15.259], [-5.408, 5.203, -14.989], [-11.093, 18.508, -15.217], [-9.824, 13.601, -15.172], [-3.558, 7.325, -15.304], [-12.939, 16.645, -15.114], [-6.589, 10.682, -14.953], [-4.098, 9.638, -13.984], [1.822, 3.859, -14.072], [-10.154, 15.898, -13.981], [-0.518, 6.678, -13.86], [-7.559, 13.216, -13.891], [-6.882, 8.807, -13.726], [-0.969, 2.678, -13.673], [-3.501, 5.809, -13.596], [-10.139, 11.959, -13.49], [-13.39, 14.88, -13.514], [-8.681, 10.276, -13.078], [-5.459, 7.172, -13.038], [-5.502, 11.763, -12.939], [-12.287, 17.103, -12.861], [-11.692, 13.479, -12.746], [-1.873, 8.693, -12.526], [-1.774, 4.561, -12.57], [0.747, 1.375, -12.677], [-8.601, 15.393, -11.583], [0.357, 3.693, -11.642], [-7.352, 7.531, -11.551], [-7.465, 11.556, -11.56], [1.852, 5.513, -11.508], [-3.728, 4.067, -11.394], [3.353, 3.657, -11.509], [-11.047, 15.441, -11.427], [-3.832, 7.797, -11.45], [-0.553, 5.769, -10.765], [-7.704, 9.569, -10.326], [-7.815, 13.516, -10.34], [-11.622, 13.379, -10.272], [0.199, 1.932, -10.203], [-3.84, 5.92, -9.991], [-3.897, 9.628, -10.035], [-11.563, 17.275, -10.022], [-1.912, 1.875, -9.041], [-9.675, 9.657, -8.985], [-9.681, 13.398, -8.91], [-1.86, 5.781, -8.784], [-5.86, 9.651, -8.797], [-13.436, 13.516, -8.799], [-1.954, 9.663, -8.724], [-13.439, 17.218, -8.69], [-1.912, 3.774, -7.573], [-9.629, 15.355, -7.542], [1.903, 3.877, -7.54], [-5.834, 11.611, -7.523], [-9.634, 11.515, -7.515], [-1.88, 7.701, -7.433], [-5.801, 7.742, -7.414], [-13.466, 15.341, -7.353], [-3.903, 11.555, -6.12], [-7.722, 11.547, -6.128], [-3.795, 3.845, -6.12], [-3.838, 7.696, -6.108], [-0.05, 0.002, -6.106], [-0.009, 3.834, -6.153], [-7.712, 15.372, -6.147], [-11.501, 15.382, -6.099], [-7.693, 9.616, -4.76], [-7.693, 13.462, -4.76], [-3.846, 5.77, -4.76], [-3.846, 9.616, -4.76], [0.0, 1.923, -4.76], [0.0, 5.77, -4.76], [-11.539, 13.462, -4.76], [-11.539, 17.309, -4.76], [-1.923, 9.616, -3.4], [-5.77, 9.616, -3.4], [-1.923, 1.923, -3.4], [-1.923, 5.77, -3.4], [-13.462, 13.462, -3.4], [1.923, 1.923, -3.4], [-9.616, 9.616, -3.4], [-9.616, 13.462, -3.4], [-5.77, 7.693, -2.04], [-5.77, 11.539, -2.04], [-1.923, 3.846, -2.04], [-1.923, 7.693, -2.04], [-13.462, 15.386, -2.04], [1.923, 3.846, -2.04], [-9.616, 11.539, -2.04], [-9.616, 15.386, -2.04], [-3.846, 3.846, -0.68], [-3.846, 7.693, -0.68], [0.0, 0.0, -0.68], [0.0, 3.846, -0.68], [-7.693, 15.386, -0.68], [-11.539, 15.386, -0.68], [-7.693, 7.693, -0.68], [-7.693, 11.539, -0.68], [-3.846, 5.77, 0.68], [-3.846, 9.616, 0.68], [0.0, 1.923, 0.68], [0.0, 5.77, 0.68], [-11.539, 13.462, 0.68], [-11.539, 17.309, 0.68], [-7.693, 9.616, 0.68], [-7.693, 13.462, 0.68], [-1.923, 1.923, 2.04], [-1.923, 5.77, 2.04], [-13.462, 13.462, 2.04], [1.923, 1.923, 2.04], [-9.616, 9.616, 2.04], [-9.616, 13.462, 2.04], [-1.923, 9.616, 2.04], [-5.77, 9.616, 2.04], [-1.923, 3.846, 3.4], [-1.923, 7.693, 3.4], [-13.462, 15.386, 3.4], [1.923, 3.846, 3.4], [-9.616, 11.539, 3.4], [-9.616, 15.386, 3.4], [-5.77, 7.693, 3.4], [-5.77, 11.539, 3.4], [0.0, 0.0, 4.76], [0.0, 3.846, 4.76], [-7.693, 15.386, 4.76], [-11.539, 15.386, 4.76], [-7.693, 7.693, 4.76], [-7.693, 11.539, 4.76], [-3.846, 3.846, 4.76], [-3.846, 7.693, 4.76], [-0.049, 1.929, 6.08], [-0.023, 5.749, 6.195], [-11.526, 13.448, 6.134], [-11.581, 17.322, 6.084], [-7.674, 9.658, 6.158], [-7.695, 13.456, 6.126], [-3.862, 5.792, 6.114], [-3.818, 9.558, 6.135], [-13.507, 13.575, 7.411], [1.861, 1.938, 7.396], [-9.616, 9.696, 7.48], [-5.712, 9.744, 7.488], [1.964, 5.667, 7.537], [-1.921, 9.547, 7.511], [-9.584, 13.38, 7.544], [-2.024, 5.76, 7.556], [-9.506, 15.432, 8.554], [-13.433, 15.473, 8.795], [-2.25, 3.754, 8.815], [-5.296, 11.692, 8.841], [1.98, 3.71, 8.913], [-6.731, 7.071, 9.139], [-11.233, 11.585, 9.469], [-2.008, 7.259, 9.391], [-4.555, 5.378, 9.544], [-8.726, 12.308, 9.593], [-9.386, 10.073, 9.818], [-5.73, 9.263, 9.838], [-11.476, 15.96, 9.944], [-0.044, 4.298, 9.94], [0.071, 6.653, 10.476], [-6.846, 11.308, 10.589], [-3.399, 8.984, 10.696], [-12.522, 17.897, 10.951], [-9.451, 14.976, 10.959], [-14.268, 16.208, 10.942], [-4.95, 7.149, 11.068], [-11.132, 13.267, 11.111], [-1.995, 4.101, 11.227], [-4.227, 11.544, 11.492], [-2.636, 6.39, 11.532], [2.013, 4.919, 11.77], [-7.131, 13.913, 11.925], [0.097, 2.914, 12.013], [-9.147, 12.14, 11.995], [-10.138, 17.302, 12.107], [-12.079, 15.31, 12.176], [-5.858, 9.25, 12.201], [-0.821, 8.435, 12.336], [-6.12, 6.599, 13.086], [-15.025, 15.634, 13.182], [-11.811, 12.388, 13.234], [-8.71, 9.49, 13.234], [-2.58, 3.135, 13.291], [-3.831, 8.16, 13.564], [-0.806, 5.211, 13.536], [-6.864, 11.304, 13.621], [-13.114, 17.454, 13.658], [-9.947, 14.304, 13.703], [-7.496, 13.728, 14.624], [-10.672, 16.761, 14.61], [1.639, 4.48, 14.521], [-1.39, 7.549, 14.723], [-4.51, 10.667, 14.598], [-9.469, 11.836, 14.864], [-12.605, 14.825, 14.914], [-0.278, 2.563, 14.864], [-3.331, 5.671, 14.663], [-6.411, 8.716, 14.864], [-8.88, 9.347, 15.886], [-11.931, 12.406, 15.926], [-15.042, 15.494, 15.896], [-2.728, 3.165, 15.922], [-5.784, 6.259, 15.81], [-6.882, 11.364, 16.3], [-9.938, 14.434, 16.34], [-13.019, 17.492, 16.311], [-0.723, 5.15, 16.238], [-3.78, 8.264, 16.248], [-9.103, 12.187, 17.496], [-12.181, 15.27, 17.497], [0.132, 2.946, 17.469], [-2.944, 6.032, 17.404], [-6.015, 9.112, 17.441], [-7.181, 14.109, 17.494], [-10.251, 17.2, 17.455], [2.048, 4.865, 17.435], [-1.023, 7.956, 17.469], [-4.092, 11.026, 17.407], [-8.241, 9.949, 18.616], [-11.335, 13.04, 18.648], [-14.417, 16.109, 18.636], [-2.105, 3.808, 18.604], [-5.165, 6.87, 18.572], [-6.233, 11.961, 19.029], [-9.325, 15.059, 19.065], [-12.401, 18.121, 19.056], [-0.08, 5.796, 19.028], [-3.167, 8.897, 19.008], [-8.683, 12.615, 20.084], [-11.773, 15.683, 20.096], [0.54, 3.354, 20.082], [-2.52, 6.446, 20.007], [-5.604, 9.52, 20.045], [-10.606, 10.693, 20.274], [-13.697, 13.754, 20.3], [-1.384, 1.428, 20.263], [-4.435, 4.52, 20.252], [-7.528, 7.602, 20.24], [-8.168, 10.056, 21.285], [-11.244, 13.135, 21.32], [-14.323, 16.204, 21.314], [-1.996, 3.874, 21.288], [-5.08, 6.956, 21.257], [-6.332, 11.887, 21.702], [-9.421, 14.982, 21.743], [-12.477, 18.035, 21.744], [-0.158, 5.707, 21.706], [-3.246, 8.79, 21.682], [-7.189, 14.123, 22.864], [-10.25, 17.206, 22.925], [2.067, 4.879, 22.892], [-1.017, 7.932, 22.839], [-4.094, 11.029, 22.838], [-9.11, 12.203, 22.896], [-12.176, 15.28, 22.89], [0.145, 2.956, 22.894], [-2.94, 6.01, 22.838], [-6.013, 9.106, 22.835], [-8.799, 9.42, 24.007], [-11.868, 12.506, 24.073], [-14.939, 15.585, 24.083], [-2.631, 3.265, 24.036], [-5.702, 6.324, 23.989], [-6.964, 11.255, 24.418], [-10.044, 14.357, 24.493], [-13.095, 17.419, 24.499], [-0.788, 5.096, 24.456], [-3.864, 8.156, 24.404], [-7.607, 13.7, 25.457], [-10.642, 16.811, 25.585], [1.657, 4.478, 25.512], [-1.414, 7.541, 25.457], [-4.525, 10.591, 25.432], [-9.527, 11.785, 25.746], [-12.568, 14.888, 25.687], [-0.26, 2.548, 25.707], [-3.332, 5.616, 25.676], [-6.454, 8.662, 25.584], [-8.879, 9.319, 26.668], [-11.98, 12.438, 26.745], [-15.019, 15.49, 26.773], [-2.712, 3.17, 26.71], [-5.788, 6.239, 26.657], [-6.913, 11.374, 27.099], [-9.921, 14.397, 27.2], [-13.015, 17.523, 27.206], [-0.71, 5.195, 27.165], [-3.739, 8.233, 27.093], [-9.125, 12.135, 28.371], [-12.15, 15.295, 28.273], [0.128, 2.983, 28.292], [-2.95, 6.03, 28.279], [-5.984, 9.138, 28.068], [-7.184, 14.089, 28.203], [-10.231, 17.213, 28.469], [2.057, 4.909, 28.313], [-1.003, 7.949, 28.266], [-4.065, 11.043, 28.214]]}}, {"contact_face": "(010)", "contact_strains_percent": [-2.5, -4.4], "area_angstrom2": 88.8, "formula": "Hf24Rh46Si107", "electron_barrier_eV": 0.58, "hole_barrier_eV": 0.54, "interface_energy_J_per_m2": 0.36, "rough_electron_barriers_at_the_semiconductors_upper_and_lower_faces_from_the_field_in_its_middle_eV": [0.69, 0.47], "depth_of_the_deepest_atom_whose_bonding_differs_from_the_bulks_angstrom": 4.0, "k_mesh": [6, 2, 1], "largest_force_eV_per_angstrom": 0.094, "relaxation_settled": true, "thickest_mixed_layer_angstrom": 2.2, "contact_atoms": 70, "contact_atoms_over_3.6_angstrom_from_the_semiconductors": 32, "structure_from_the_learned_potential": {"lattice_angstrom": [[3.846, 3.846, 0.0], [-11.539, 11.539, 0.0], [0.996, -0.599, 35.534]], "species": ["Hf", "Hf", "Hf", "Hf", "Rh", "Rh", "Rh", "Rh", "Rh", "Hf", "Hf", "Rh", "Hf", "Rh", "Rh", "Hf", "Si", "Si", "Si", "Si", "Si", "Rh", "Rh", "Si", "Rh", "Si", "Rh", "Si", "Rh", "Si", "Si", "Si", "Si", "Si", "Si", "Si", "Si", "Si", "Si", "Si", "Si", "Si", "Si", "Si", "Si", "Si", "Si", "Si", "Si", "Si", "Si", "Si", "Si", "Si", "Si", "Si", "Si", "Si", "Si", "Si", "Si", "Si", "Si", "Si", "Si", "Si", "Si", "Si", "Si", "Si", "Si", "Si", "Si", "Si", "Si", "Si", "Si", "Si", "Si", "Si", "Si", "Si", "Si", "Si", "Si", "Si", "Si", "Si", "Si", "Si", "Si", "Si", "Si", "Si", "Si", "Si", "Si", "Si", "Si", "Si", "Si", "Si", "Si", "Si", "Si", "Si", "Si", "Si", "Si", "Si", "Si", "Si", "Si", "Si", "Si", "Si", "Si", "Si", "Si", "Si", "Si", "Rh", "Si", "Rh", "Si", "Si", "Si", "Si", "Rh", "Si", "Rh", "Rh", "Si", "Hf", "Hf", "Hf", "Hf", "Rh", "Rh", "Rh", "Rh", "Rh", "Rh", "Rh", "Rh", "Hf", "Hf", "Hf", "Hf", "Rh", "Rh", "Rh", "Rh", "Hf", "Hf", "Hf", "Hf", "Rh", "Rh", "Rh", "Rh", "Rh", "Rh", "Rh", "Rh", "Hf", "Hf", "Hf", "Hf", "Rh", "Rh", "Rh", "Rh", "Rh", "Rh", "Rh", "Rh"], "cartesian_positions_angstrom": [[-8.333, 12.82, -14.702], [0.293, 4.23, -14.608], [-5.438, 10.07, -14.52], [-2.456, 7.118, -14.454], [-1.677, 2.26, -14.202], [-10.315, 10.91, -14.186], [-7.444, 8.083, -14.052], [-4.352, 5.149, -14.004], [2.442, 3.383, -13.124], [-5.152, 7.468, -12.869], [-8.145, 10.247, -12.765], [-6.28, 12.217, -12.802], [0.334, 1.609, -12.802], [-3.208, 9.425, -12.592], [-0.238, 6.228, -12.582], [-2.167, 4.262, -12.584], [-1.198, 8.346, -11.89], [-8.649, 12.843, -11.959], [-6.906, 14.428, -11.824], [-3.962, 11.567, -11.606], [0.806, 4.24, -11.647], [-2.944, 6.718, -11.538], [-5.67, 9.937, -11.247], [-6.956, 11.809, -10.507], [3.026, 4.168, -10.523], [-3.753, 8.776, -10.333], [-5.585, 7.24, -10.315], [0.008, 6.52, -10.216], [-9.421, 11.517, -10.078], [0.359, 2.308, -10.082], [-7.947, 9.524, -9.99], [-3.98, 5.201, -9.87], [-1.847, 2.004, -8.984], [-1.871, 5.808, -8.902], [-5.922, 9.589, -8.837], [-6.518, 13.446, -8.856], [-9.048, 13.656, -8.793], [-2.18, 9.414, -8.664], [-1.818, 3.866, -7.529], [1.972, 3.987, -7.483], [-9.584, 11.66, -7.538], [-5.83, 7.635, -7.504], [-5.81, 11.58, -7.493], [-1.956, 7.557, -7.344], [-7.74, 7.712, -6.131], [-7.704, 11.51, -6.125], [-3.783, 3.839, -6.137], [-3.916, 7.666, -6.098], [-11.5, 11.587, -6.144], [0.047, 3.848, -6.121], [-7.693, 9.616, -4.76], [-7.693, 13.462, -4.76], [-3.846, 5.77, -4.76], [-3.846, 9.616, -4.76], [0.0, 1.923, -4.76], [0.0, 5.77, -4.76], [-5.77, 5.77, -3.4], [-5.77, 9.616, -3.4], [-1.923, 1.923, -3.4], [-1.923, 5.77, -3.4], [-9.616, 9.616, -3.4], [-9.616, 13.462, -3.4], [-5.77, 7.693, -2.04], [-5.77, 11.539, -2.04], [-1.923, 3.846, -2.04], [-1.923, 7.693, -2.04], [-9.616, 11.539, -2.04], [1.923, 3.846, -2.04], [-3.846, 3.846, -0.68], [-3.846, 7.693, -0.68], [-11.539, 11.539, -0.68], [0.0, 3.846, -0.68], [-7.693, 7.693, -0.68], [-7.693, 11.539, -0.68], [-3.846, 5.77, 0.68], [-3.846, 9.616, 0.68], [0.0, 1.923, 0.68], [0.0, 5.77, 0.68], [-7.693, 9.616, 0.68], [-7.693, 13.462, 0.68], [-1.923, 1.923, 2.04], [-1.923, 5.77, 2.04], [-9.616, 9.616, 2.04], [-9.616, 13.462, 2.04], [-5.77, 5.77, 2.04], [-5.77, 9.616, 2.04], [-1.923, 3.846, 3.4], [-1.923, 7.693, 3.4], [-9.616, 11.539, 3.4], [1.923, 3.846, 3.4], [-5.77, 7.693, 3.4], [-5.77, 11.539, 3.4], [-11.539, 11.539, 4.76], [0.0, 3.846, 4.76], [-7.693, 7.693, 4.76], [-7.693, 11.539, 4.76], [-3.846, 3.846, 4.76], [-3.846, 7.693, 4.76], [-0.01, 1.932, 6.14], [-0.021, 5.772, 6.13], [-7.658, 9.606, 6.131], [-7.718, 13.446, 6.088], [-3.843, 5.78, 6.184], [-3.842, 9.618, 6.082], [-5.799, 13.353, 7.405], [-1.953, 2.003, 7.486], [-9.603, 13.396, 7.498], [-5.697, 9.654, 7.49], [-5.833, 5.805, 7.496], [-1.896, 5.793, 7.586], [1.986, 3.868, 8.73], [-9.532, 11.363, 8.77], [-5.864, 7.754, 8.836], [-1.908, 7.78, 8.925], [-5.756, 11.537, 8.916], [-2.075, 3.876, 8.994], [-7.628, 15.188, 10.063], [-3.964, 7.232, 10.11], [-7.673, 10.864, 10.164], [-7.688, 8.322, 10.228], [0.296, 4.01, 10.307], [-4.045, 4.736, 10.42], [0.074, 6.264, 10.693], [-1.69, 3.292, 11.307], [-2.355, 8.676, 11.448], [-8.55, 13.892, 11.746], [-10.328, 12.363, 11.821], [-6.588, 9.819, 12.179], [-4.631, 8.632, 12.337], [-3.194, 6.527, 12.367], [-8.043, 11.661, 12.476], [0.759, 3.06, 12.535], [-1.182, 5.139, 12.571], [-6.996, 7.094, 12.812], [-5.976, 13.473, 12.952], [2.508, 5.014, 12.971], [-0.215, 7.7, 13.027], [-5.56, 11.097, 14.046], [-8.423, 14.036, 14.124], [-10.413, 12.096, 14.136], [-2.591, 8.344, 14.123], [-1.674, 3.466, 14.217], [-4.61, 6.386, 14.179], [-7.571, 9.246, 14.235], [0.282, 5.391, 14.397], [-2.226, 5.931, 15.328], [-5.04, 8.742, 15.278], [-8.004, 11.638, 15.362], [0.707, 2.933, 15.404], [-6.038, 13.578, 15.648], [-3.094, 10.74, 15.602], [2.681, 4.936, 15.74], [-4.046, 4.047, 15.748], [-5.192, 11.436, 16.949], [-8.128, 14.348, 17.006], [0.506, 5.746, 17.089], [-2.365, 8.623, 17.018], [-7.133, 9.521, 16.978], [-10.05, 12.403, 17.008], [-1.409, 3.826, 16.995], [-4.294, 6.698, 16.995], [-4.516, 9.303, 18.287], [-7.369, 12.162, 18.166], [1.249, 3.55, 18.228], [-1.666, 6.473, 18.302], [-6.336, 7.446, 18.688], [-9.223, 10.335, 18.619], [-0.599, 1.733, 18.642], [-3.494, 4.626, 18.716], [-4.913, 11.775, 19.73], [-7.798, 14.687, 19.683], [0.827, 6.05, 19.824], [-2.03, 8.917, 19.885], [-6.842, 9.824, 19.888], [-9.746, 12.76, 19.883], [-1.109, 4.117, 19.944], [-3.944, 7.003, 19.968]]}, "structure_relaxed_in_r2scan": {"lattice_angstrom": [[3.846, 3.846, 0.0], [-11.539, 11.539, 0.0], [0.998, -0.564, 35.536]], "species": ["Hf", "Hf", "Hf", "Hf", "Rh", "Rh", "Rh", "Rh", "Rh", "Hf", "Hf", "Rh", "Hf", "Rh", "Rh", "Hf", "Si", "Si", "Si", "Si", "Si", "Rh", "Rh", "Si", "Rh", "Si", "Rh", "Si", "Rh", "Si", "Si", "Si", "Si", "Si", "Si", "Si", "Si", "Si", "Si", "Si", "Si", "Si", "Si", "Si", "Si", "Si", "Si", "Si", "Si", "Si", "Si", "Si", "Si", "Si", "Si", "Si", "Si", "Si", "Si", "Si", "Si", "Si", "Si", "Si", "Si", "Si", "Si", "Si", "Si", "Si", "Si", "Si", "Si", "Si", "Si", "Si", "Si", "Si", "Si", "Si", "Si", "Si", "Si", "Si", "Si", "Si", "Si", "Si", "Si", "Si", "Si", "Si", "Si", "Si", "Si", "Si", "Si", "Si", "Si", "Si", "Si", "Si", "Si", "Si", "Si", "Si", "Si", "Si", "Si", "Si", "Si", "Si", "Si", "Si", "Si", "Si", "Si", "Si", "Si", "Si", "Si", "Rh", "Si", "Rh", "Si", "Si", "Si", "Si", "Rh", "Si", "Rh", "Rh", "Si", "Hf", "Hf", "Hf", "Hf", "Rh", "Rh", "Rh", "Rh", "Rh", "Rh", "Rh", "Rh", "Hf", "Hf", "Hf", "Hf", "Rh", "Rh", "Rh", "Rh", "Hf", "Hf", "Hf", "Hf", "Rh", "Rh", "Rh", "Rh", "Rh", "Rh", "Rh", "Rh", "Hf", "Hf", "Hf", "Hf", "Rh", "Rh", "Rh", "Rh", "Rh", "Rh", "Rh", "Rh"], "cartesian_positions_angstrom": [[-8.353, 12.783, -14.69], [0.302, 4.185, -14.621], [-5.437, 10.027, -14.532], [-2.46, 7.1, -14.483], [-1.677, 2.216, -14.18], [-10.337, 10.854, -14.184], [-7.43, 8.028, -14.052], [-4.377, 5.112, -14.034], [2.451, 3.367, -13.098], [-5.144, 7.425, -12.866], [-8.139, 10.208, -12.759], [-6.242, 12.166, -12.827], [0.332, 1.596, -12.774], [-3.206, 9.356, -12.646], [-0.247, 6.189, -12.56], [-2.19, 4.277, -12.669], [-1.178, 8.346, -11.878], [-8.626, 12.804, -11.965], [-6.913, 14.402, -11.818], [-3.916, 11.53, -11.55], [0.85, 4.248, -11.625], [-2.904, 6.701, -11.496], [-5.639, 9.923, -11.235], [-6.937, 11.818, -10.539], [3.042, 4.205, -10.508], [-3.726, 8.762, -10.35], [-5.558, 7.223, -10.318], [-0.047, 6.591, -10.212], [-9.409, 11.514, -10.076], [0.349, 2.358, -10.064], [-7.937, 9.541, -9.945], [-4.016, 5.238, -9.826], [-1.848, 2.049, -9.014], [-1.891, 5.828, -8.889], [-5.899, 9.618, -8.83], [-6.553, 13.431, -8.832], [-9.02, 13.658, -8.777], [-2.237, 9.433, -8.643], [-1.832, 3.88, -7.531], [1.967, 4.012, -7.496], [-9.578, 11.672, -7.543], [-5.83, 7.658, -7.506], [-5.793, 11.591, -7.47], [-1.971, 7.58, -7.33], [-7.725, 7.716, -6.117], [-7.704, 11.512, -6.124], [-3.791, 3.843, -6.136], [-3.928, 7.668, -6.09], [-11.499, 11.58, -6.15], [0.04, 3.852, -6.126], [-7.693, 9.616, -4.76], [-7.693, 13.462, -4.76], [-3.846, 5.77, -4.76], [-3.846, 9.616, -4.76], [0.0, 1.923, -4.76], [0.0, 5.77, -4.76], [-5.77, 5.77, -3.4], [-5.77, 9.616, -3.4], [-1.923, 1.923, -3.4], [-1.923, 5.77, -3.4], [-9.616, 9.616, -3.4], [-9.616, 13.462, -3.4], [-5.77, 7.693, -2.04], [-5.77, 11.539, -2.04], [-1.923, 3.846, -2.04], [-1.923, 7.693, -2.04], [-9.616, 11.539, -2.04], [1.923, 3.846, -2.04], [-3.846, 3.846, -0.68], [-3.846, 7.693, -0.68], [-11.539, 11.539, -0.68], [0.0, 3.846, -0.68], [-7.693, 7.693, -0.68], [-7.693, 11.539, -0.68], [-3.846, 5.77, 0.68], [-3.846, 9.616, 0.68], [0.0, 1.923, 0.68], [0.0, 5.77, 0.68], [-7.693, 9.616, 0.68], [-7.693, 13.462, 0.68], [-1.923, 1.923, 2.04], [-1.923, 5.77, 2.04], [-9.616, 9.616, 2.04], [-9.616, 13.462, 2.04], [-5.77, 5.77, 2.04], [-5.77, 9.616, 2.04], [-1.923, 3.846, 3.4], [-1.923, 7.693, 3.4], [-9.616, 11.539, 3.4], [1.923, 3.846, 3.4], [-5.77, 7.693, 3.4], [-5.77, 11.539, 3.4], [-11.539, 11.539, 4.76], [0.0, 3.846, 4.76], [-7.693, 7.693, 4.76], [-7.693, 11.539, 4.76], [-3.846, 3.846, 4.76], [-3.846, 7.693, 4.76], [-0.014, 1.93, 6.144], [-0.025, 5.771, 6.122], [-7.658, 9.606, 6.127], [-7.717, 13.449, 6.087], [-3.833, 5.784, 6.181], [-3.84, 9.617, 6.079], [-5.794, 13.35, 7.397], [-1.962, 2.018, 7.489], [-9.602, 13.397, 7.496], [-5.702, 9.652, 7.486], [-5.826, 5.809, 7.485], [-1.887, 5.799, 7.593], [1.964, 3.873, 8.717], [-9.528, 11.359, 8.764], [-5.871, 7.753, 8.835], [-1.897, 7.791, 8.916], [-5.755, 11.543, 8.911], [-2.099, 3.884, 8.985], [-7.643, 15.172, 10.034], [-3.975, 7.254, 10.125], [-7.669, 10.842, 10.156], [-7.697, 8.321, 10.242], [0.312, 4.037, 10.334], [-4.021, 4.735, 10.398], [0.073, 6.281, 10.715], [-1.678, 3.315, 11.316], [-2.357, 8.709, 11.347], [-8.546, 13.867, 11.732], [-10.328, 12.326, 11.802], [-6.553, 9.816, 12.183], [-4.596, 8.656, 12.351], [-3.222, 6.557, 12.339], [-8.054, 11.642, 12.478], [0.785, 3.013, 12.526], [-1.213, 5.189, 12.558], [-6.948, 7.093, 12.771], [-5.972, 13.441, 12.966], [2.508, 5.02, 12.962], [-0.232, 7.752, 13.052], [-5.537, 11.102, 14.049], [-8.433, 14.038, 14.124], [-10.408, 12.103, 14.128], [-2.599, 8.318, 14.149], [-1.67, 3.466, 14.196], [-4.612, 6.389, 14.189], [-7.568, 9.261, 14.238], [0.275, 5.398, 14.378], [-2.232, 5.916, 15.354], [-5.061, 8.74, 15.283], [-8.001, 11.643, 15.37], [0.702, 2.943, 15.398], [-6.049, 13.583, 15.664], [-3.105, 10.743, 15.622], [2.681, 4.925, 15.737], [-4.055, 4.04, 15.779], [-5.197, 11.444, 16.956], [-8.136, 14.346, 17.025], [0.495, 5.715, 17.073], [-2.381, 8.614, 17.014], [-7.142, 9.535, 16.979], [-10.059, 12.41, 16.993], [-1.417, 3.793, 17.002], [-4.308, 6.69, 17.014], [-4.523, 9.31, 18.271], [-7.371, 12.164, 18.177], [1.236, 3.537, 18.231], [-1.667, 6.465, 18.288], [-6.342, 7.46, 18.693], [-9.227, 10.336, 18.611], [-0.607, 1.72, 18.641], [-3.491, 4.612, 18.701], [-4.909, 11.791, 19.721], [-7.794, 14.677, 19.689], [0.84, 6.041, 19.776], [-2.02, 8.94, 19.813], [-6.84, 9.835, 19.907], [-9.757, 12.751, 19.868], [-1.091, 4.118, 19.947], [-3.929, 7.007, 19.979]]}}], "notes_on_the_results": {"notes": ["in all of its cells the two crystals have mixed, so the interface isn't abrupt: the barrier there is that of the mixed layer found, and not of the contact's own crystal and face, and the interface energy includes the heat of that reaction, as far as this thin cell and short search let it go", "the search could add or remove atoms at the chemical potentials given, as if from a reservoir, and the interface energy includes what that gained; had the two crystals been their only source, with pure elements left over, the same cells would give 0.72 J/m², or less if those elements reacted in turn"]}, "run_times": ["structure search with the learned potential PET-MAD, 3 runs (177 to 312 atoms): 928 to 2,014 s each on 16 vCPUs (AMD EPYC).", "r²SCAN relaxation in our DFT code (312 atoms): 1,561 s on 60 vCPUs (AMD EPYC).", "r²SCAN single point in our DFT code (312 atoms): 1,514 s on 60 vCPUs (AMD EPYC).", "r²SCAN relaxation in our DFT code (177 atoms): 409 s on 16 vCPUs (AMD EPYC).", "r²SCAN single point in our DFT code (177 atoms): 251 s on 16 vCPUs (AMD EPYC)."]}